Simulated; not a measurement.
{"formula": "AgInSiSe4", "space_group": "I-4", "property": "lattice thermal conductivity", "of": {"temperature_K": 600}, "method": {"name": "the phonons' Boltzmann equation with three-phonon, four-phonon and isotope scattering, and wave-like tunnelling between branches, on forces from r²SCAN+rVV10", "program": "The DFT code, phono3py 4.13 and FourPhonon 1.3, with our own scripts for the force constants", "known_error": "In our test of r²SCAN near 300 K on 7 crystals with such strongly damped phonons, it was typically a factor of 1.4 from the measured value, and mostly too low."}, "notes": ["The crystal is taken as perfectly ordered, and any mixing of its elements on one kind of site, as in a solid solution, would usually lower the conductivity, and greatly if their masses differ widely.", "The conductivity is a mean over directions, for the perfect lattice as it is at 0 K, whether or not that survives to this temperature.", "The force constants were fitted to the forces in 206 randomly displaced supercells, with Born charges found by perturbation theory with r²SCAN.", "The strongest bonds set the cubic forces' share, which says little of a loosely held atom.", "The carriers' medians are weighted by the heat that each mode carries, and that of the free path needn't be the product of the other two. These medians follow whichever modes still carry the heat, so more scattering can raise them.", "Branches are counted from the lowest at each wavevector.", "The phonons' mesh has 1,694 wavevectors, and a listed mode's share of the heat is that of all its equivalent wavevectors together. The modes nearest Γ also stand for the longer waves that the mesh misses, so their shares, and those of the lowest frequencies, depend on the mesh. The four-phonon rates are sampled at random, so the lifetime and share of a mode that is scattered mostly that way can be far off.", "Tunnelling between branches is in the conductivity, and is left out of the shares of the heat and of the medians.", "Wavevectors q are in the reciprocal axes of the conventional cell.", "The remaining notes are on the crystal's structure and ground state.", "r²SCAN+rVV10 puts Cu's and Ag's filled d levels too high, so such a compound's gap is typically 0.6 to 1.1 eV too narrow, and can close."], "caution": "Some of these results are doubtful; see the notes after them.", "values": {"conductivity_W_per_m_K": 0.96, "conductivity_by_axis_W_per_m_K": {"a": 1.0, "b": 1.0, "c": 0.89}, "isotopically_pure_conductivity_W_per_m_K": 0.97, "conductivity_in_100_nm_grains_W_per_m_K": 0.71, "conductivity_by_axis_within_one_100_nm_grain_W_per_m_K": {"a": 0.74, "b": 0.74, "c": 0.64}, "frequency_below_which_heat_is_carried_in_100_nm_grains_cm-1": {"50%": 29, "90%": 61}, "percent_of_heat_by_the_lowest_three_branches_in_100_nm_grains": 85, "lattice_thermal_diffusivity_mm2_per_s": 0.6, "isochoric_heat_capacity_MJ_per_m3_K": 1.6, "heat_carriers": {"median_free_path_nm": 32, "median_speed_km_per_s": 1.8, "median_lifetime_ps": 17, "percent_of_heat_capacity_that_carries_half_the_heat": 0.45}, "frequency_below_which_heat_is_carried_cm-1": {"50%": 25, "90%": 52}, "percent_of_heat_by_frequency_cm-1": {"0 to 20": 35, "20 to 40": 49, "40 to 60": 10, "60 to 80": 2, "80 to 100": 0, "100 to 120": 2, "over 120": 3}, "percent_of_heat_by_branch": {"1": 35, "2": 28, "3": 27, "4": 2, "5": 2, "6": 1, "7 to 21": 5}, "modes_that_carry_the_most_heat": [{"branch": 3, "at": "q = (1/11, 0, 0)", "equivalent_wavevectors": 4, "frequency_cm-1": 17, "speed_km_per_s": 3.2, "lifetime_ps": 38, "percent_of_heat": 5.0}, {"branch": 3, "at": "q = (1/11, 0, 1/7)", "equivalent_wavevectors": 8, "frequency_cm-1": 24, "speed_km_per_s": 3.3, "lifetime_ps": 19, "percent_of_heat": 4.2}, {"branch": 1, "at": "q = (1/11, 0, 1/7)", "equivalent_wavevectors": 8, "frequency_cm-1": 10, "speed_km_per_s": 1.5, "lifetime_ps": 76, "percent_of_heat": 3.6}, {"branch": 1, "at": "q = (1/11, 0, 0)", "equivalent_wavevectors": 4, "frequency_cm-1": 11, "speed_km_per_s": 2.2, "lifetime_ps": 56, "percent_of_heat": 3.6}, {"branch": 3, "at": "q = (0, 0, 1/7)", "equivalent_wavevectors": 2, "frequency_cm-1": 14, "speed_km_per_s": 3.1, "lifetime_ps": 72, "percent_of_heat": 3.4}, {"branch": 3, "at": "q = (1/11, 1/11, 0)", "equivalent_wavevectors": 4, "frequency_cm-1": 26, "speed_km_per_s": 3.2, "lifetime_ps": 26, "percent_of_heat": 2.9}, {"branch": 2, "at": "q = (1/11, 0, 0)", "equivalent_wavevectors": 4, "frequency_cm-1": 11, "speed_km_per_s": 2.1, "lifetime_ps": 45, "percent_of_heat": 2.4}, {"branch": 2, "at": "q = (1/11, 0, 1/7)", "equivalent_wavevectors": 8, "frequency_cm-1": 16, "speed_km_per_s": 2.2, "lifetime_ps": 24, "percent_of_heat": 2.3}], "heat_capacity_weighted_anharmonic_linewidth_percent_of_frequency": 5.2, "that_linewidth_without_four_phonon_scattering_percent": 3.4, "cubic_forces_at_classical_thermal_displacements_percent_of_harmonic": 27, "four_phonon_percent_of_heat_carrying_phonons_scattering": 26, "tunnelling_percent_of_conductivity": 12}, "structure": {"cell": {"a": 5.755, "c": 10.716}, "sites": [["Ag", "2a", 0, 0, 0], ["In", "2c", 0, 0.5, 0.25], ["Si", "2b", 0, 0, 0.5], ["Se", "8g", 0.1952, 0.2497, 0.6287]], "relaxed_in": "r²SCAN+rVV10", "starting_structure": "a calculated one, made by putting other elements into a structure from the Materials Project or the Crystallography Open Database and relaxing it with the learned potential PET-OMat"}, "ground_state": {"method": "r²SCAN+rVV10", "program": "dft", "energy_above_hull_meV_per_atom": 0, "magnetic_order": "none"}, "notes_on_the_results": {"notes": ["The conductivity would be 36% higher without four-phonon scattering, and unchanged in the relaxation-time approximation.", "Our own correction for the longest sound waves, which phono3py's mesh samples poorly, gives 13% of the conductivity.", "The grains' walls are taken to scatter every phonon. The conductivity in grains includes 0.11 W/(m K) of tunnelling, which was calculated again with the walls' scattering added to the modes' widths. The values by axis within one grain include tunnelling.", "Tunnelling isn't calculated again for the mean values without four-phonon scattering and with one isotope of each element, but is held at 0.11 W/(m K).", "By the fitted force constants, the lowest optical mode at Γ is 46 cm⁻¹, moving the atoms mostly perpendicular to c, with 44% of its kinetic energy on Ag, 38% on Se and 18% on In; and the lowest mode of the waves that double the cell, at q = (1/2, 0, 1/2), is 37 cm⁻¹, with 40% of its kinetic energy on Se, 38% on Ag and 19% on In. Under 40 cm⁻¹ the fit can be off by tens of cm⁻¹, and can hide a weak instability. A mode can be low because its atoms are heavy, so these shares needn't show which atom is held most loosely.", "At 600 K its phonons are strongly damped. Heat then also shifts their frequencies, which is left out, and can change the value by a third or more.", "A separate calculation of its harmonic spectrum, by frozen waves, found no imaginary mode at its own wavevectors."]}, "run_times": {"this_property": ["Drawing of randomly displaced supercells: 2 s on 4 vCPUs (Intel Xeon).", "r²SCAN+rVV10 single point, 130 runs: from 8 s (21 atoms, 9 k-points) to 1.7 min (35 atoms, 6 k-points) on 4 vCPUs, summing to 59 min.", "r²SCAN+rVV10 single point, 80 runs: from 6 s (21 atoms, 18 k-points) to 50 s (35 atoms, 9 k-points) on 16 vCPUs, summing to 17 min.", "r²SCAN DFPT permittivity and Born charges with their ground state (7 atoms, 5×5×5 k-mesh, further k-points of its own for the field's response): 13 s on 16 vCPUs (AMD EPYC).", "phono3py and FourPhonon, phonon Boltzmann transport with three-phonon scattering and randomly sampled four-phonon processes, after a fit of force constants to given forces (7 atoms, 1,694 three-phonon q-points): 4.3 min on 16 vCPUs (AMD EPYC).", "Together these used 9.7 vCPU-hours."]}}